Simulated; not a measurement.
{"formula": "Rb2ScNp3O12", "space_group": "C2/m", "property": "Mössbauer parameters", "of": {"nucleus": "237Np"}, "method": {"name": "r²SCAN", "program": "dft", "known_error": "In our tests its isomer shifts missed 6 measured ones by 6 mm/s on average, of a range of 92."}, "notes": ["The parameters are for atoms at rest. They are calculated with harder PAW data than usual. Velocities are for the γ ray of 59.54 keV. They are calculated without the U, on the structure and in the magnetic order that r²SCAN+U gave. The coupling is eQVzz, for the ground level's tabulated quadrupole moment Q of +3886 mb (Stone, IAEA, INDC(NDS)-0833, 2021). A site's number counts its element's sites in the structure's order.", "The isomer shift is against NpAl₂, from the density at the nucleus by a straight line that is fitted to the measured shifts of 6 sites. So few sites, of which only one is in a metal, make the known error itself unsure. The one of Np(VI) was missed by 16 mm/s when it was left out of the fit. We haven't compared this nucleus's calculated couplings with measured ones.", "Spin–orbit coupling is left out, which can move the gradients at and beside Np. In our tests it moved some heavy elements' by next to nothing, and Bi's in Bi₂Se₃ by over half.", "The gradients are those of the magnetic state, whose order, uneven filling of the orbitals or slight distortion can give a site a gradient or an asymmetry that the structure's symmetry forbids.", "The remaining notes are on the crystal's structure and ground state.", "The ground state's moments on neptunium are the spins alone, without the orbital moments that spin–orbit coupling brings. The real moments on neptunium, and their order, may be quite different, or they may vanish.", "With spin–orbit coupling a gap in r²SCAN+U is usually too narrow, so it needn't be nearer the real one than the gap without.", "r²SCAN+U can choose the wrong magnetic order, or give one to a crystal that really has none.", "With a U, an order of the f orbitals can distort a crystal far more than it really does."], "caution": "The crystal's structure or ground state is in some doubt; see the notes after the results.", "values": {"sites": {"Np1": {"isomer_shift_mm_per_s": -84, "quadrupole_coupling_mm_per_s": null}, "Np2": {"isomer_shift_mm_per_s": -61, "quadrupole_coupling_mm_per_s": null}}, "mean_isomer_shift_mm_per_s": -69}, "structure": {"cell": {"a": 12.775, "b": 7.831, "c": 7.558, "beta": 121.85}, "sites": [["Rb", "4i", 0.3832, 0, 0.6498], ["Sc", "2a", 0, 0, 0], ["Np", "2c", 0, 0, 0.5], ["Np", "4e", 0.25, 0.25, 0], ["O", "4i", 0.0618, 0, 0.3177], ["O", "4i", 0.3219, 0, 0.0673], ["O", "8j", 0.1242, 0.1878, 0.6742], ["O", "8j", 0.1279, 0.1929, 0.0641]], "relaxed_in": "r²SCAN+U (U = 1 eV on Np)", "starting_structure": "a calculated one from the Alexandria database"}, "ground_state": {"method": "r²SCAN+U", "program": "dft", "energy_above_hull_meV_per_atom": 55, "magnetic_order": "antiferromagnetic"}, "notes_on_the_results": {"notes": ["At Np1 the calculation gives a quadrupole coupling eQVzz of +86.99 mm/s, from Vzz = +44.5 towards a neighbouring O and η = 0.34, with Vzz in 10²¹ V/m².", "At Np2 the calculation gives a quadrupole coupling eQVzz of +78.77 mm/s, from Vzz = +40.3 towards a neighbouring O and η = 0.34, with Vzz in 10²¹ V/m².", "No quadrupole coupling is given as a value, since the f shell may be partly filled, and this calculation can't be relied on for which of its orbitals are filled.", "No hyperfine field is given, since at Np it usually comes mostly from the 5f electrons' orbital moment, which needs spin–orbit coupling.", "The remaining notes are on the crystal's structure and ground state.", "The crystal's relaxation began in space group R-3m with 18 atoms in the primitive cell, and didn't keep that symmetry.", "The electrons with a U may settle in several states, and this is the lowest that a search found in this cell."]}, "run_times": {"this_property": ["r²SCAN single point, 2 runs (18 atoms, spin-polarised): 25 s (3×3×3 k-mesh) and 3.3 min (5×5×5 k-mesh) on 16 vCPUs (Intel Xeon).", "r²SCAN single point with electric field gradients (18 atoms, 5×5×5 k-mesh, spin-polarised, 800 eV cutoff): 3.0 min on 16 vCPUs (Intel Xeon).", "Together these used 1.8 vCPU-hours."]}}